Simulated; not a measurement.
{"formula": "SiC", "space_group": "P6_3mc", "property": "point defect", "of": {"defect": "interstitial Cu"}, "method": {"name": "r²SCAN supercell at one k-point, searched from several starting structures in PBEsol, corrected for its size, and set against HSE06's band edges, with the energies of the states that are stable or nearly so from a larger supercell of 184 atoms", "program": "VASP 6.6.1, with our DFT code for the band edges and the permittivity, and pydefect 0.10.1 for the correction", "known_error": "Twenty-nine levels of Ti to Cu, nearly all in tetrahedral semiconductors, were 0.2 eV from measured ones on average, but both in gaps of over 3.5 eV were 0.8 too high; formation energies were 0.5 eV off for Schottky and Frenkel pairs, nearly all in halides, and a like calculation of neutral oxygen vacancies was 0.8 eV off; those tests had no larger supercell."}, "notes": ["Charges from +3 to −1 were calculated, in a supercell of 96 atoms whose images lie 10.1 Å apart. There, at one mean-value k-point, away from Γ, VASP relaxed 22 defect structures with PBEsol, and then, with r²SCAN, the best at each charge that the defect held. A relaxation stops, often at its first step in the second functional, once it is predicted to gain under 4 meV more in the first or 8 meV in the second, and that gain is counted. One that runs out of steps may have up to 50 meV left. The size correction (after Kumagai and Oba) uses a static permittivity of 9.8 to 10.4 by axis.", "Where Cu has a partly filled d or f shell, its levels are less sure, since r²SCAN misplaces such a shell.", "Only its likeliest places were calculated, so a lower one may have been missed. Only the nearest neighbours are listed, so longer bonds may be left out. HSE06 often makes so wide a gap too narrow, by a few tenths of an eV or, in the widest, by over 2 eV, so levels may lie further from one edge or both than is given, and one just inside the true gap may be missed. The edges' error also passes into the formation energies of charged states, and of those with a shallow or localised carrier.", "The remaining notes are on the crystal's structure and ground state.", "A crystal with this formula and space group has been made, but this one began from another, predicted structure, and needn't have the same arrangement of atoms.", "The gap in r²SCAN is typically 20 to 30% too narrow, by our tests."], "structure": {"cell": {"a": 3.078, "c": 10.076}, "sites": [["Si", "2a", 0, 0, 0], ["Si", "2b", "1/3", "2/3", 0.2501], ["C", "2a", 0, 0, 0.1874], ["C", "2b", "1/3", "2/3", 0.4381]], "relaxed_in": "r²SCAN", "starting_structure": "a calculated one from the Alexandria database"}, "values": {"host_band_gap_eV": 3.14, "stable_charges": [1, 0], "transition_levels": [{"charges": "+1/0", "above_valence_band_eV": 3.09, "below_conduction_band_eV": 0.05, "kind": "shallow donor"}], "formation_energy_with_fermi_level_at_valence_band_top_eV": {"+1": 3.23, "0": 6.33, "-1": 10.18}, "formation_energy_with_fermi_level_in_mid_gap_eV": 4.8, "growth_for_these_energies": {"favours_the_defect": "most", "chemical_potentials_from_elements_at_0_K_eV": {"Cu": 0.0}, "in_equilibrium_with": ["elemental Cu"]}}, "ground_state": {"method": "r²SCAN", "program": "our DFT code", "energy_above_hull_meV_per_atom": 0, "magnetic_order": "none"}, "notes_on_the_results": {"notes": ["Aligned by the mean electrostatic potential, HSE06's valence-band top lies 0.49 eV below r²SCAN's, and its conduction-band bottom 0.04 eV above r²SCAN's, whose gap is 2.61 eV with the supercell's settings. Unless it is said below, a deep level stays put while those edges move, so its depth changes by that edge's shift.", "With r²SCAN, VASP also relaxed the states that are stable or nearly so in a larger supercell, of 184 atoms whose images lie 13.0 Å apart, and corrected them likewise. That changed their energies by −0.02 eV at +1 and −0.04 eV at 0. The results include those changes, while the structures and any other state's energy are the first cell's. Counting from the valence-band top, the first cell alone gave (+1/0) shallow, about 0.049 eV from the conduction-band bottom by a hydrogen-like model.", "The level (+1/0) is shallow: no deeper state of its electron was found by a search that began in PBEsol, and a hydrogen-like model with a calculated band mass of 0.35 free-electron masses binds it by roughly 0.049 eV. No negative state was found to be stable in the gap (though the crossing (+1/−1) lies only 0.33 eV inside the conduction band).", "At a charge of +1, it has 4 C at 1.96 Å and 6 Si at 2.30 Å.", "At a charge of −1 it or the atoms near it can rearrange, but the best such structure that was found misses being stable by 0.71 eV where it comes nearest: it has 3 C at 1.94 Å and 6 Si at 2.21 to 2.33 Å.", "The functionals r²SCAN, HSE06 and DD-RSH-CAM agree that this defect can turn positive (a donor level), and that it is stable at a charge of +1 and 0. A level counts here however deep it is, and needn't dope the crystal. The one level that can be compared is (+1/0): r²SCAN, HSE06 and DD-RSH-CAM make it shallow by the same hydrogen-like model, and differ by 1% of the gap. These results aren't independent: each hybrid starts from r²SCAN's structures and spins and tries no other charge, and r²SCAN takes HSE06's band edges.", "Across a series of dopants between the atoms in this crystal, r²SCAN, HSE06 and DD-RSH-CAM mostly agree on the trend of the levels that all three give as values. Among 19 dopants, 210 pairs of those levels have the same charges and lie at least 5% of the gap apart in some functional, and all three put 181 of these pairs in the same order. That leaves out any level that one of them doesn't settle, on which they may agree less. On whether a dopant can turn positive, negative, both or neither anywhere in the gap, they agree for 19 of the 19 whose stable charges all three give."]}, "run_times": {"this_property": ["Our DFT code, r²SCAN single point (8 atoms, 192 k-points): 10 s on 4 vCPUs (Intel Xeon).", "Our DFT code, HSE06 single point with band energies (8 atoms, 192 k-points, bands at 2 k-points): 10 s on 16 vCPUs (Intel Xeon).", "Our DFT code, r²SCAN single point with band energies (8 atoms, 300 k-points, bands at 4 k-points): 7 s on 4 vCPUs (Intel Xeon).", "Our DFT code, r²SCAN DFPT Γ-point phonons, permittivity and Born charges with their ground state (8 atoms, 192 k-points, further k-points of its own for the field's response): 13 s on 16 vCPUs (Intel Xeon).", "pydefect, finite-size charge corrections, 23 runs: 2 to 3 s each on 4 vCPUs, summing to 48 s.", "Its runs, timed or not, include those on the perfect crystal, and any on an element, but not those behind its hull of competing phases."]}}